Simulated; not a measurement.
{"formula": "ZnMo2O7", "space_group": "P2_1", "property": "Bader charges", "method": {"name": "r²SCAN, with Bader's analysis of the density", "program": "our DFT code", "known_error": "In our tests on over 100 crystals, our DFT code's and VASP's mean charges of an element differed by 0.01 e in the median, and by about 0.3 e at most, in perchlorates, where our DFT code's match a calculation with all the electrons."}, "notes": ["Sites are numbered by element in the order of the structure's list, and are given only where an element's atoms differ by 0.05 e or more.", "A Bader charge is not an oxidation state: in a salt it's usually smaller, and in an alloy it also counts how the atoms share the space.", "Our own script averages the atoms' charges, and gives any maximum of the density on a bond between two like atoms of a non-metal or metalloid to those atoms.", "The remaining notes are on the crystal's structure and ground state.", "In a wide-gap oxide of Ti, V, Nb, Ta, Mo or W, the gap in r²SCAN is typically 0 to 15% below the measured edge of absorption, by our tests."], "caution": "The crystal's structure or ground state is in some doubt; see the notes after the results.", "structure": {"cell": {"a": 5.303, "b": 8.843, "c": 7.757, "beta": 84.76}, "sites": [["Zn", "2a", 0.148, 0, 0.3988], ["Mo", "2a", 0.3249, 0.4749, 0.8893], ["Mo", "2a", 0.3853, 0.6155, 0.3385], ["O", "2a", 0.0248, 0.5058, 0.8195], ["O", "2a", 0.1965, 0.4894, 0.4658], ["O", "2a", 0.2543, 0.7882, 0.409], ["O", "2a", 0.3099, 0.0889, 0.5983], ["O", "2a", 0.4023, 0.2853, 0.8654], ["O", "2a", 0.3266, 0.5333, 0.1191], ["O", "2a", 0.4558, 0.0772, 0.244]], "relaxed_in": "r²SCAN", "starting_structure": "a calculated one from the Alexandria database"}, "values": {"mean_charges_e": {"Zn": 1.47, "Mo": 2.77, "O": -1.0}, "charges_of_unlike_sites_e": {"Mo1": 2.74, "Mo2": 2.79, "O1": -1.01, "O2": -0.97, "O3": -1.0, "O4": -0.98, "O5": -0.98, "O6": -1.11, "O7": -0.97}, "mean_basin_volumes_Å3": {"Zn": 10.1, "Mo": 11.0, "O": 17.7}}, "ground_state": {"method": "r²SCAN", "program": "our DFT code", "energy_above_hull_meV_per_atom": 52, "magnetic_order": "none"}, "notes_on_the_results": {"notes": ["The basins leave out 14% of the cell, where the density is under 0.001 electrons per bohr³.", "The remaining notes are on the crystal's structure and ground state.", "The crystal's relaxation moved far from the starting structure."]}, "run_times": {"this_property": ["Our DFT code, r²SCAN single point with Bader charges (20 atoms, 120 k-points): 22 s on 16 vCPUs (AMD EPYC)."]}}